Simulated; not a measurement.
{"series": "A radical breaks one of a surface atom's bonds (the etchant: F; the atom's end groups: Cl₃; the atom's bonds to the solid: 1; the atom that the radical attacks: the reacting one; the earlier steps: 2 × Cl₂; the kind of bond: one to the solid)", "what_changes": "the surface and its site", "about": "These values are gathered from the members' own records, and the series may have further members that aren't given here. A pair of members is compared in the methods that have both. The methods disagree on it if two put it in opposite orders, each by more than any stated margin, and it's otherwise too close to tell if one is within that margin. Signs are counted likewise. A percentage is null where the mean size is within the margin. Agreement between methods doesn't show that they're right.", "quantities": [{"quantity": "the largest rise on the whole way from the reactants to the products, any desorption included, in eV", "methods_and_checks": [{"for": ["Ge(100)-(2×1), with one Cl on each dimer atom; site 1; (*Ge)GeCl₃; bond to *Ge (a back bond)"], "about": "Plane-wave PAW DFT on slabs in the DFT code, with no zero-point terms. A learned potential proposed the structures, r²SCAN+rVV10 converged them, and any other method is a single point on those. For five abstractions of H from silanes and germane by H or Br atoms in the gas, whose measured activation energies are 0.03 to 0.22 eV, r²SCAN+rVV10 and HSE06-D3(BJ) gave no barrier, and CCSD(T) on r²SCAN+rVV10's paths was 67% too low, so all missed our mark. The highest step of one atom's removal didn't predict the measured activation energies of eight whole etches of Si and SiO₂, and missed our mark. Three of those, all by halogens or their atoms, had a stage for which no path to a stable product was found, and the other five were off by 0.8 eV on average (about 80%). RPBE has no dispersion term, so can put a state that dispersion binds, as it does a large adsorbed molecule, far too high. The methods' agreement is therefore also counted without it. A value “on a cluster” is a hybrid's on the slab, corrected to the named method on a cluster that is cut from it, and so isn't independent of that hybrid's."}, {"for": ["Si(100)-(2×1), with one Cl on each dimer atom; site 1; (*Si)SiCl₃; bond to *Si (a back bond)"], "about": "Plane-wave PAW DFT on slabs in the DFT code, with no zero-point terms. A learned potential proposed the structures, r²SCAN+rVV10 converged them, and any other method is a single point on those. For five abstractions of H from silanes and germane by H or Br atoms in the gas, whose measured activation energies are 0.03 to 0.22 eV, r²SCAN+rVV10 and HSE06-D3(BJ) gave no barrier, and CCSD(T) on r²SCAN+rVV10's paths was 67% too low, so all missed our mark. The highest step of one atom's removal didn't predict the measured activation energies of eight whole etches of Si and SiO₂, and missed our mark. Three of those, all by halogens or their atoms, had a stage for which no path to a stable product was found, and the other five were off by 0.8 eV on average (about 80%). RPBE has no dispersion term, so can put a state that dispersion binds, as it does a large adsorbed molecule, far too high. The methods' agreement is therefore also counted without it."}], "members": [{"member": "Ge(100)-(2×1), with one Cl on each dimer atom; site 1; (*Ge)GeCl₃; bond to *Ge (a back bond)", "note": "No saddle was found. Its own record lists a doubt. Earlier steps left its group in a pit, and the value includes the relief of any strain there. Its layer is crowded, and the value includes that strain or its relief.", "r²SCAN+rVV10": 0.33, "HSE06-D3(BJ)": 0.41, "rev-vdW-DF2": 0.3, "RPBE": 0.0}, {"member": "Si(100)-(2×1), with one Cl on each dimer atom; site 1; (*Si)SiCl₃; bond to *Si (a back bond)", "note": "No saddle was found. Its own record lists a doubt. Earlier steps left its group in a pit, and the value includes the relief of any strain there. Its layer is crowded, and the value includes that strain or its relief. Its path was found by leading the etchant in along one line, and a free one may react elsewhere first.", "r²SCAN+rVV10": 0.31, "HSE06-D3(BJ)": 0.39, "rev-vdW-DF2": 0.29, "RPBE": 0.0}], "agreement": {"margin": 0.03, "all methods but RPBE": {"on_each_member's_sign": {"agree": 2, "disagree": 0}, "on_each_pair's_order": {"agree": 0, "disagree": 0, "too_close_to_tell": 1}}, "all methods": {"on_each_member's_sign": {"agree": 0, "disagree": 0, "too_close_to_tell": 2}, "on_each_pair's_order": {"agree": 0, "disagree": 0, "too_close_to_tell": 1}}, "HSE06-D3(BJ) against r²SCAN+rVV10": {"on_each_member's_sign": {"agree": 2, "disagree": 0}, "on_each_pair's_order": {"agree": 0, "disagree": 0, "too_close_to_tell": 1}, "mean_difference": 0.08, "mean_absolute_difference_as_percent_of_the_mean_size": 25.0, "mean_absolute_difference_in_changes_between_members_as_percent_of_their_mean_size": null}, "rev-vdW-DF2 against r²SCAN+rVV10": {"on_each_member's_sign": {"agree": 2, "disagree": 0}, "on_each_pair's_order": {"agree": 0, "disagree": 0, "too_close_to_tell": 1}, "mean_difference": -0.025, "mean_absolute_difference_as_percent_of_the_mean_size": 7.8, "mean_absolute_difference_in_changes_between_members_as_percent_of_their_mean_size": null}, "RPBE against r²SCAN+rVV10": {"on_each_member's_sign": {"agree": 0, "disagree": 0, "too_close_to_tell": 2}, "on_each_pair's_order": {"agree": 0, "disagree": 0, "too_close_to_tell": 1}, "mean_difference": -0.32, "mean_absolute_difference_as_percent_of_the_mean_size": 100.0, "mean_absolute_difference_in_changes_between_members_as_percent_of_their_mean_size": null}}}, {"quantity": "the reaction energy, in eV", "methods_and_checks": [{"for": ["Ge(100)-(2×1), with one Cl on each dimer atom; site 1; (*Ge)GeCl₃; bond to *Ge (a back bond)"], "about": "Plane-wave PAW DFT on slabs in the DFT code, with no zero-point terms. A learned potential proposed the structures, r²SCAN+rVV10 converged them, and any other method is a single point on those. For five abstractions of H from silanes and germane by H or Br atoms in the gas, whose measured activation energies are 0.03 to 0.22 eV, r²SCAN+rVV10 and HSE06-D3(BJ) gave no barrier, and CCSD(T) on r²SCAN+rVV10's paths was 67% too low, so all missed our mark. The highest step of one atom's removal didn't predict the measured activation energies of eight whole etches of Si and SiO₂, and missed our mark. Three of those, all by halogens or their atoms, had a stage for which no path to a stable product was found, and the other five were off by 0.8 eV on average (about 80%). RPBE has no dispersion term, so can put a state that dispersion binds, as it does a large adsorbed molecule, far too high. The methods' agreement is therefore also counted without it. A value “on a cluster” is a hybrid's on the slab, corrected to the named method on a cluster that is cut from it, and so isn't independent of that hybrid's."}, {"for": ["Si(100)-(2×1), with one Cl on each dimer atom; site 1; (*Si)SiCl₃; bond to *Si (a back bond)"], "about": "Plane-wave PAW DFT on slabs in the DFT code, with no zero-point terms. A learned potential proposed the structures, r²SCAN+rVV10 converged them, and any other method is a single point on those. For five abstractions of H from silanes and germane by H or Br atoms in the gas, whose measured activation energies are 0.03 to 0.22 eV, r²SCAN+rVV10 and HSE06-D3(BJ) gave no barrier, and CCSD(T) on r²SCAN+rVV10's paths was 67% too low, so all missed our mark. The highest step of one atom's removal didn't predict the measured activation energies of eight whole etches of Si and SiO₂, and missed our mark. Three of those, all by halogens or their atoms, had a stage for which no path to a stable product was found, and the other five were off by 0.8 eV on average (about 80%). RPBE has no dispersion term, so can put a state that dispersion binds, as it does a large adsorbed molecule, far too high. The methods' agreement is therefore also counted without it."}], "members": [{"member": "Ge(100)-(2×1), with one Cl on each dimer atom; site 1; (*Ge)GeCl₃; bond to *Ge (a back bond)", "note": "Its own record lists a doubt. Earlier steps left its group in a pit, and the value includes the relief of any strain there. Its layer is crowded, and the value includes that strain or its relief.", "r²SCAN+rVV10": -4.51, "HSE06-D3(BJ)": -4.26, "rev-vdW-DF2": -4.63, "RPBE": -6.12}, {"member": "Si(100)-(2×1), with one Cl on each dimer atom; site 1; (*Si)SiCl₃; bond to *Si (a back bond)", "note": "Its own record lists a doubt. Earlier steps left its group in a pit, and the value includes the relief of any strain there. Its layer is crowded, and the value includes that strain or its relief.", "r²SCAN+rVV10": -6.43, "HSE06-D3(BJ)": -6.03, "rev-vdW-DF2": -6.37, "RPBE": -7.89}], "agreement": {"margin": 0.03, "all methods but RPBE": {"on_each_member's_sign": {"agree": 2, "disagree": 0}, "on_each_pair's_order": {"agree": 1, "disagree": 0}}, "all methods": {"on_each_member's_sign": {"agree": 2, "disagree": 0}, "on_each_pair's_order": {"agree": 1, "disagree": 0}}, "HSE06-D3(BJ) against r²SCAN+rVV10": {"on_each_member's_sign": {"agree": 2, "disagree": 0}, "on_each_pair's_order": {"agree": 1, "disagree": 0}, "mean_difference": 0.325, "mean_absolute_difference_as_percent_of_the_mean_size": 5.9, "mean_absolute_difference_in_changes_between_members_as_percent_of_their_mean_size": 7.8}, "rev-vdW-DF2 against r²SCAN+rVV10": {"on_each_member's_sign": {"agree": 2, "disagree": 0}, "on_each_pair's_order": {"agree": 1, "disagree": 0}, "mean_difference": -0.03, "mean_absolute_difference_as_percent_of_the_mean_size": 1.6, "mean_absolute_difference_in_changes_between_members_as_percent_of_their_mean_size": 9.4}, "RPBE against r²SCAN+rVV10": {"on_each_member's_sign": {"agree": 2, "disagree": 0}, "on_each_pair's_order": {"agree": 1, "disagree": 0}, "mean_difference": -1.54, "mean_absolute_difference_as_percent_of_the_mean_size": 28.1, "mean_absolute_difference_in_changes_between_members_as_percent_of_their_mean_size": 7.8}}}]}